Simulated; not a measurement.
{"formula": "HgSb4S8", "space_group": "C2/c", "property": "relaxed structure and ground state", "method": {"name": "HSEsol", "program": "dft", "in_general": "The crystal is relaxed with density functional theory in a plane-wave PAW code, using HSEsol, a hybrid of PBEsol with a quarter of exact exchange at short range, with spin. DFT starts from a learned potential's guess (PET-MAD or PET-OMat) where that lies near the starting structure, and from the starting structure too where the guess goes far. A few collinear magnetic orders are tried wherever a moment survives, and the relaxation keeps the starting symmetry unless such an order lowers it. All this is at 0 K, for perfectly ordered crystals, without zero-point energy, spin–orbit coupling, a Hubbard U or long-range dispersion forces. Here r²SCAN relaxes each crystal first and searches its magnetic orders. HSEsol then relaxes it again on a coarser k-mesh, and its energy is corrected to the usual mesh by the change that r²SCAN shows between the two. In HSE06, where we tested it, that leaves an error of about 2 meV per atom in an insulator, and up to 20 in a metal. Where both functionals give a crystal no moments and a gap of over 0.15 eV, and r²SCAN shows that the coarser mesh displaces its structure, that is corrected in the same way."}, "values": {"volume_Å3_per_atom": 23.83, "density_g_per_cm3": 5.06, "formation_energy_eV_per_atom": -0.262, "magnetic_order": "none"}, "structure": {"cell": {"a": 21.409, "b": 3.973, "c": 30.02, "beta": 103.95}, "sites": [["Hg", "4a", 0, 0, 0], ["Hg", "4e", 0, 0.5019, 0.25], ["Sb", "8f", 0.0745, 0.0688, 0.8698], ["Sb", "8f", 0.0749, 0.4332, 0.1196], ["Sb", "8f", 0.2135, 0.4379, 0.0425], ["Sb", "8f", 0.214, 0.0997, 0.7919], ["S", "8f", 0.0387, 0.0117, 0.6717], ["S", "8f", 0.0381, 0.4888, 0.422], ["S", "8f", 0.093, -0.0021, 0.5596], ["S", "8f", 0.0923, 0.4961, 0.31], ["S", "8f", 0.1821, 0.4656, 0.2286], ["S", "8f", 0.1826, 0.013, 0.9786], ["S", "8f", 0.2226, 0.0228, 0.6487], ["S", "8f", 0.2226, 0.4867, 0.8988]], "relaxed_in": "HSEsol", "starting_structure": "a measured one from the Crystallography Open Database", "before_relaxation": {"space_group": "C2/c", "cell": {"a": 21.426, "b": 3.995, "c": 30.154, "beta": 104.26}, "sites": [["Hg", "4a", 0, 0, 0], ["Hg", "4e", 0, 0.4966, 0.25], ["Sb", "8f", 0.0747, 0.062, 0.8695], ["Sb", "8f", 0.0751, 0.4411, 0.1194], ["Sb", "8f", 0.2133, 0.435, 0.0423], ["Sb", "8f", 0.2137, 0.1015, 0.7917], ["S", "8f", 0.0394, 0.0128, 0.6727], ["S", "8f", 0.0387, 0.4879, 0.4226], ["S", "8f", 0.0936, 0.0013, 0.5595], ["S", "8f", 0.0937, 0.4915, 0.3101], ["S", "8f", 0.1814, 0.4673, 0.2278], ["S", "8f", 0.1817, 0.0138, 0.978], ["S", "8f", 0.2224, 0.0226, 0.6487], ["S", "8f", 0.2219, 0.4866, 0.8986]]}}, "measured": ["Measured at an unlisted temperature: a = 21.426 Å, b = 3.995 Å, c = 30.154 Å and β = 104.26° (Borisov et al., Crystallography Reports 55, 224, 2010; COD 9017849). The relaxed volume is 0.9% smaller. In the measured cell, the relaxed fractional coordinates put every atom within 0.04 Å of its measured place."], "notes_on_the_results": {"notes": ["Relaxed HgSb₄S₈: space group C2/c, 52 atoms in the primitive cell, 23.83 Å³ per atom, 5.06 g/cm³", "Neighbours: Hg1 and Hg2 have 2 S at 2.33 Å (179 to 180° apart) [4 more S at 3.29 to 3.36 Å]. Sb1 and Sb2 have 5 S (3 at 2.45 to 2.60 and 2 at 2.91 to 2.97 Å) [2 more S at 3.50 to 3.56 Å]. Sb3 and Sb4 have 6 S (3 at 2.46 to 2.58 and 3 at 2.92 to 3.25 Å) [more S from 3.52 Å]. S1, S2, S5 and S6 have 3 Sb (2 at 2.45 to 2.60 and 1 at 2.91 to 2.95 Å, the nearest two 93 to 99° apart). S3 and S4 have 1 Hg at 2.33 Å and 3 Sb (1 at 2.58 to 2.59 and 2 at 2.96 to 3.25 Å). S7 and S8 have 1 S at 2.06 Å and 2 Sb (1 at 2.58 and 1 at 3.01 to 3.02 Å). The shortest Sb–Sb distance is 3.62 Å, Hg–Sb 3.95 Å and Hg–Hg 3.97 Å.", "The strongest bonds, judged by their lengths, form layers, and the shortest contact between those is Sb–S at 3.22 Å.", "DFT ends in this structure both from the starting structure and from a learned potential's guess. Those two relaxations were in r²SCAN, from whose result HSEsol went on.", "Formation energy: −0.262 eV per atom, from solid Hg (space group R-3m), rhombohedral Sb (space group R-3m) and orthorhombic S₈ (space group Fddd).", "Magnetism: no moments.", "r²SCAN had relaxed the crystal to 25.41 Å³ per atom.", "Band gap (HSEsol): no result, since the search for the band edges couldn't be completed."]}, "run_times": {"this_calculation": ["The learned potential PET-MAD, first guess at the structure, which DFT may not use (52 atoms): 16 s on 4 vCPUs (Intel Xeon).", "r²SCAN single point, 4 runs (52 atoms): from 12 s (12 k-points) to 25 s (12 k-points, spin-polarised) on 16 vCPUs, summing to 78 s.", "r²SCAN relaxation, 4 runs (52 atoms): from 36 s (12 k-points, 7 steps) to 71 s (12 k-points, 14 steps) on 16 vCPUs, summing to 3.7 min.", "HSEsol relaxation (52 atoms, 12 k-points, 9 steps): 54 min on 32 vCPUs (AMD EPYC).", "r²SCAN single point with band energies, 3 runs (52 atoms, 12 k-points): from 37 s (bands at 35 k-points) to 44 s (bands at 40 k-points) on 16 vCPUs (AMD EPYC), summing to 2.0 min.", "HSEsol single point with band energies, unfinished (52 atoms, 12 k-points, bands at 3 k-points): 10 h on 32 vCPUs (Intel Xeon).", "Together these used 351 vCPU-hours."]}}